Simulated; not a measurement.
{"formula": "Bi(HSeO3)(SeO3)", "space_group": "Cmc2_1", "property": "Seebeck coefficient against doping and temperature", "of": {"carriers": "electrons"}, "method": {"name": "Boltzmann equation at a constant relaxation time, on HSE06's bands with spin–orbit coupling, as our own script fitted them to its levels and r²SCAN's", "program": "The DFT code and BoltzTraP2 26.3.1", "known_error": "In our only tests with gaps over 1 eV in r²SCAN, on three oxides and TiCoSb, whose gaps reach 2.2 eV, it fell short of all 14 measured coefficients, typically by a third. Our checks add no k-points between the lines that a note describes, so a value can occasionally be off by several times what they show, above all where many bands cross near an edge, as in a supercell."}, "notes": ["Each mass is that of one parabolic band with as many electrons and the same conductivity or Seebeck coefficient.", "The values without an axis are for grains of all orientations side by side.", "While one sign of carrier conducts, the coefficient depends on how the relaxation time changes with energy, and not on its length. The second set of values has scattering in proportion to the density of states, which in doped crystals missed measurements by more, nearly always falling short, and sometimes had the wrong sign.", "The highest power factor is sought among the dopings of 10¹⁷ to 10²¹ per cm³ that give the coefficient the carriers' own sign, and leave the Fermi level within 0.5 eV of the gap.", "Doping only moves the Fermi level in the static crystal's bands, which is crude at 10²¹ per cm³. Phonon drag and polarons are left out, and whether the crystal can be so doped or so heated isn't calculated.", "The remaining notes are on the crystal's structure and ground state.", "Without spin–orbit coupling, a wide gap in r²SCAN+rVV10 of an oxide of Bi is typically within about 10% of the measured edge of absorption.", "With spin–orbit coupling a gap in r²SCAN+rVV10 is usually too narrow, so it needn't be nearer the real one than the gap without."], "caution": "The crystal's structure or ground state is in some doubt; see the notes after the results.", "values": {"net_doping_per_cm3": [1e+18, 1e+19, 1e+20, 1e+21], "seebeck_coefficient_microvolt_per_K": {"300 K": [-538, -341, -158, -42], "600 K": [-631, -433, -241, -83], "900 K": [-684, -486, -290, -114]}, "seebeck_coefficient_with_scattering_by_density_of_states_microvolt_per_K": {"300 K": [-486, -289, -109, -20], "600 K": [-573, -376, -185, -37], "900 K": [-626, -428, -233, -60]}, "seebeck_coefficient_by_axis_microvolt_per_K": {"a": {"300 K": [-543, -346, -164, -44], "600 K": [-637, -440, -247, -86], "900 K": [-690, -492, -296, -118]}, "b": {"300 K": [-537, -341, -160, -49], "600 K": [-637, -440, -248, -80], "900 K": [-685, -487, -290, -103]}, "c": {"300 K": [-522, -324, null, null], "600 K": [null, null, null, null], "900 K": [null, null, null, null]}}, "conductivity_over_relaxation_time_1e18_per_ohm_m_s": {"300 K": [0.021, 0.21, 2.0, 13], "600 K": [0.017, 0.17, 1.7, 12], "900 K": [0.014, 0.14, 1.4, 11]}, "conductivity_over_relaxation_time_by_axis_1e18_per_ohm_m_s": {"a": {"300 K": [0.043, 0.43, 4.1, 30], "600 K": [0.037, 0.36, 3.5, 28], "900 K": [0.031, 0.31, 3.0, 24]}, "b": {"300 K": [0.0093, 0.092, 0.85, 6.8], "600 K": [0.0077, 0.077, 0.74, 6.0], "900 K": [0.0065, 0.064, 0.63, 5.0]}, "c": {"300 K": [0.012, 0.12, null, null], "600 K": [null, null, null, null], "900 K": [null, null, null, null]}}, "fermi_level_above_the_conduction_band_bottom_eV": {"300 K": [-0.1, -0.04, 0.04, 0.2], "600 K": [-0.26, -0.14, -0.01, 0.19], "900 K": [-0.44, -0.26, -0.08, 0.16]}, "conductivity_mass_in_electron_masses": {"300 K": [1.3, 1.3, 1.4, 2.1], "600 K": [1.6, 1.6, 1.7, 2.3], "900 K": [2.0, 2.0, 2.0, 2.6]}, "seebeck_mass_in_electron_masses": {"300 K": [1.4, 1.4, 1.4, 1.4], "600 K": [1.5, 1.5, 1.5, 1.4], "900 K": [1.5, 1.5, 1.5, 1.4]}, "highest_power_factor_over_relaxation_time_1e10_W_per_m_K2_s": {"300 K": 5.0, "600 K": 11, "900 K": 16}, "doping_at_that_power_factor_per_cm3": {"300 K": 1e+20, "600 K": 3e+20, "900 K": 4e+20}, "seebeck_coefficient_at_that_power_factor_microvolt_per_K": {"300 K": -150, "600 K": -157, "900 K": -171}, "gap_of_these_bands_eV": 4.49}, "structure": {"cell": {"a": 5.704, "b": 6.706, "c": 17.17}, "sites": [["Bi", "4a", 0, -0.0634, 0], ["H", "4a", 0, 0.2844, 0.2859], ["Se", "4a", 0, 0.3576, 0.1072], ["Se", "4a", 0, 0.5528, 0.3684], ["O", "4a", 0, 0.2602, 0.0119], ["O", "4a", 0, 0.4268, 0.2756], ["O", "8b", 0.2289, 0.4317, 0.4084], ["O", "8b", 0.2296, 0.4848, 0.5952]], "relaxed_in": "r²SCAN+rVV10", "starting_structure": "a calculated one from the Materials Cloud three-dimensional crystals database, as copied in the data set Massive Atomic Diversity"}, "ground_state": {"method": "r²SCAN+rVV10", "program": "dft", "energy_above_hull_meV_per_atom": 49, "magnetic_order": "none"}, "notes_on_the_results": {"notes": ["The bands are r²SCAN's, corrected by a fit to HSE06's own levels at 36 k-points. Near the edges the fit misses a point that is left out of it by about 7 meV, on average.", "The bands have a gap of 4.49 eV, against a gap of 3.61 eV in r²SCAN with spin–orbit coupling.", "The sums count the calculated bands' states within 1.2 eV of the band edges, with BoltzTraP2's limit on the Fermi function's argument (fd._FD_XMAX) set to 60. For the second set, our script finds the mean squared velocity at each energy in bins of 0.005 meV, on up to eight randomly shifted k-meshes.", "BoltzTraP2 interpolated the bands from 495 k-points that symmetry leaves distinct, and misses further points near the edges by about 1 meV. The crystal's lattice planes lie up to 17.2 Å apart, so each k-point near a band edge was put on a line of 16 across the zone, at right angles to those planes. As a check, the sums were repeated with lines of half as many, and with a Fourier series that is smoother from one line to the next, each time with other random shifts. That changes the given tables of Seebeck coefficients and conductivities by 5% or less, with a coefficient's size taken as at least 86 μV/K and at most 500. Any that it changes by over 5%, or doesn't give, is null, as is an axis's coefficient wherever its conductivity is. So is any mass or power factor that rests on one, or itself changes by over 10%, or whose best doping isn't settled.", "The remaining notes are on the crystal's structure and ground state.", "The crystal's relaxation moved far from the starting structure.", "Another structure of this formula, in space group Cc, lies 22 meV per atom below the crystal."]}, "run_times": {"this_property": ["r²SCAN single point, 2 runs (20 atoms): 14 s (32 k-points) and 42 s (144 k-points) on 4 vCPUs (AMD EPYC).", "r²SCAN single point with band energies (20 atoms, 32 k-points, bands at 58 k-points): 14 s on 16 vCPUs (AMD EPYC).", "r²SCAN single point with band energies (20 atoms, 32 k-points, bands at 11 k-points): 19 s on 4 vCPUs (AMD EPYC).", "r²SCAN+SOC single point with band energies, 7 runs (20 atoms, 32 k-points): from 22 s (bands at 4 k-points) to 86 s (bands at 50 k-points) on 16 vCPUs (Intel Xeon), summing to 6.0 min.", "Gaussian-process model of a hybrid's correction to the bands, 3 runs: 2 to 3 s each on 4 vCPUs (Intel Xeon), summing to 8 s.", "HSE06+SOC single point with band energies, 3 runs (20 atoms, 15 k-points, light settings): from 3.0 min (bands at 9 k-points) to 3.4 min (bands at 12 k-points) on 32 vCPUs (Intel Xeon), summing to 9.5 min.", "r²SCAN+SOC single point with band energies, 5 runs (20 atoms, 32 k-points): from 2.1 min to 7.5 min (both of those: bands at 74 k-points) on 16 vCPUs (Intel Xeon), summing to 18 min.", "BoltzTraP2, band interpolation and Boltzmann transport, 3 runs (20 atoms, 28 bands): from 33 s (270 irreducible k-points) to 62 s (495 irreducible k-points) on 4 vCPUs (AMD EPYC), summing to 2.4 min.", "Together these used 12 vCPU-hours."]}}